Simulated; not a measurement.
{"formula": "DyPtGa", "space_group": "Pnma", "property": "Bader charges", "method": {"name": "r²SCAN, with Bader's analysis of the density", "program": "our DFT code", "known_error": "In our tests on ten compounds of lanthanides with 4f in the core, our DFT code's charge on the lanthanide was 0.03 to 0.08 e higher than VASP's, and no other element's differed by more."}, "notes": ["A Bader charge is not an oxidation state: in a salt it's usually smaller, and in an alloy it also counts how the atoms share the space.", "Our own script averages the atoms' charges, and gives any maximum of the density on a bond between two like atoms of a non-metal or metalloid to those atoms.", "Electrons between the atoms, as in an electride, count as an atom's unless the density has a maximum there.", "The values leave out spin–orbit coupling.", "The remaining notes are on the crystal's structure and ground state.", "Dy is calculated as trivalent, with its 4f electrons held in the core, so their moment and levels are left out. Its PAW file is pslibrary's, regenerated with an added f projector that was set by agreement with VASP.", "The ground state's values with spin–orbit coupling are our DFT code's without it, plus the changes that VASP finds in r²SCAN, since our DFT code can't add it with our PAW files that hold 4f electrons in the core."], "caution": "The crystal's structure or ground state is in some doubt; see the notes after the results.", "values": {"mean_charges_e": {"Dy": 1.65, "Pt": -1.75, "Ga": 0.1}, "mean_basin_volumes_Å3": {"Dy": 16.0, "Pt": 26.1, "Ga": 15.7}}, "structure": {"cell": {"a": 6.883, "b": 4.413, "c": 7.612}, "sites": [["Dy", "4c", 0.014, 0.25, 0.2002], ["Pt", "4c", 0.2783, 0.25, 0.9043], ["Ga", "4c", 0.1749, 0.25, 0.577]], "relaxed_in": "r²SCAN", "starting_structure": "a calculated one from the Materials Project"}, "ground_state": {"method": "r²SCAN", "program": "our DFT code", "energy_above_hull_meV_per_atom": 0, "magnetic_order_without_4f_moments": "none"}, "notes_on_the_results": {"notes": ["The remaining notes are on the crystal's structure and ground state.", "Learned potentials relaxed some other structures of this formula and put them higher, and DFT didn't calculate them, so one may still be lower."]}, "run_times": {"this_property": ["Our DFT code, r²SCAN single point with Bader charges (12 atoms, 400 k-points): 15 s on 16 vCPUs (AMD EPYC)."]}}